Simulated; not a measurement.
{"formula": "CuInGeSe4", "space_group": "I-4", "property": "point defect", "of": {"defect": "Sn on In's site"}, "method": {"name": "DD-RSH-CAM supercell at one k-point, with the atoms held where r²SCAN+rVV10 left them after a search in PBEsol, and corrected for its size", "program": "VASP 6.6.1, with our DFT code for the band gap and the permittivities, and pydefect 0.10.1 for the correction", "known_error": "Seventeen donors' levels were 0.19 eV from measured ones on average, but the six deeper than 0.1 eV were 0.4 off and the worst 1.7."}, "notes": ["Charges from +1 to −1 were calculated, in a supercell of 56 atoms whose images lie 11.5 Å apart. There, at one mean-value k-point, away from Γ, VASP relaxed nine defect structures with PBEsol, and then, with r²SCAN+rVV10, the best at each charge that the defect held. A relaxation stops, often at its first step in the second functional, once it is predicted to gain under 4 meV more in the first or 8 meV in the second, and that gain is counted. One that runs out of steps may have up to 50 meV left. The size correction (after Kumagai and Oba) uses a static permittivity of 10.7 to 11.8 by axis.", "Only the nearest neighbours are listed, so longer bonds may be left out.", "The remaining notes are on the crystal's structure and ground state.", "r²SCAN+rVV10 puts Cu's and Ag's filled d levels too high, so such a compound's gap is typically 0.6 to 1.1 eV too narrow, and can close."], "caution": "Some of these results are doubtful; see the notes after them.", "values": {"host_band_gap_eV": 2.19, "stable_charges": [1, 0, -1], "transition_levels": [{"charges": "+1/0", "above_valence_band_eV": 1.7, "below_conduction_band_eV": 0.49}, {"charges": "0/-1", "above_valence_band_eV": 1.81, "below_conduction_band_eV": 0.38}]}, "structure": {"cell": {"a": 5.744, "c": 10.655}, "sites": [["Cu", "2a", 0, 0, 0], ["In", "2b", 0, 0, 0.5], ["Ge", "2c", 0, 0.5, 0.25], ["Se", "8g", 0.2372, 0.232, 0.137]], "relaxed_in": "r²SCAN+rVV10", "starting_structure": "a calculated one from the Materials Project"}, "ground_state": {"method": "r²SCAN+rVV10", "program": "our DFT code", "energy_above_hull_meV_per_atom": 0, "magnetic_order": "none"}, "notes_on_the_results": {"notes": ["VASP then ran DD-RSH-CAM on three of the defect's structures and on the perfect cell, with the atoms held. Those are the states that were stable in r²SCAN or might become so, and the hybrid hasn't tested any other charge. The valence-band top is the perfect cell's highest level, moved by r²SCAN's step from its k-point to the true top, and the gap of 2.2 eV is DD-RSH-CAM's by our DFT code. DD-RSH-CAM's share of exact exchange falls from 100% at short range to 12% at long range, which is the inverse of the crystal's electronic permittivity, and is half way between at 0.4 Å. In our tests DD-RSH-CAM gives Cu₂O its measured gap, but makes those of CuCl, CuBr and CuI 0.5 to 0.8 eV too wide.", "As the Fermi level rises through the gap, the defect's charge goes from +1 to 0, then −1. (+1/0) lies 1.70 eV above the valence-band top and 0.49 eV below the conduction-band bottom. (0/−1) lies 1.81 eV above the valence-band top and 0.38 eV below the conduction-band bottom.", "Counting from the valence-band top, the study from r²SCAN+rVV10's energies, in HSE06's gap of 1.7 eV, has (+1/0) at 1.28 eV; (0/−1) at 1.45 eV. That puts (+1/0) 0.46 eV and (0/−1) 0.28 eV below HSE06's conduction-band bottom.", "At a charge of +1, it has 4 Se at 2.58 Å, where In had 4 Se at 2.60 Å. At a charge of 0, with one unpaired electron and 86% of the atoms' spin on one Sn and four Se, it has 4 Se at 2.70 to 2.74 Å, where In had 4 Se at 2.60 Å. At a charge of −1, it has 4 Se at 2.78 to 2.85 Å, where In had 4 Se at 2.60 Å, and lies 0.6 Å off the site.", "The charge 0 is stable by only 0.06 eV, which is within this method's error, so it may not be stable at all.", "Another form of this crystal is 2 meV per atom lower, so this one may be unstable to a distortion that this supercell can't hold."]}, "run_times": {"this_property": ["Our DFT code, r²SCAN DFPT permittivity and Born charges with their ground state (7 atoms, 128 k-points, 9×9×9 k-mesh for the density and further k-points of its own for the field's response): 85 s on 16 vCPUs (AMD EPYC).", "Our DFT code, RPA@r²SCAN dielectric matrix at one q-point with its ground state (7 atoms, 4 k-points, 733 empty bands, 150 eV screening cutoff): 20 s on 16 vCPUs (Intel Xeon).", "Our DFT code, DD-RSH-CAM single point (7 atoms, 5×5×5 k-mesh): 65 s on 16 vCPUs (AMD EPYC).", "Our DFT code, DD-RSH-CAM's screened stand-in single point with band energies (7 atoms, 5×5×5 k-mesh, bands at 2 k-points): 99 s on 16 vCPUs (AMD EPYC).", "Our DFT code, r²SCAN single point, 2 runs (7 atoms): 8 s (4×4×4 k-mesh) and 12 s (245 k-points) on 4 vCPUs (AMD EPYC).", "Our DFT code, r²SCAN single point with band energies, 3 runs (7 atoms): from 7 s (4×4×4 k-mesh, bands at 3 k-points) to 14 s (4×4×4 k-mesh, bands at 62 k-points) on 4 vCPUs (AMD EPYC), summing to 28 s.", "Our DFT code, HSE06 single point with band energies (7 atoms, 5×5×5 k-mesh, bands at 2 k-points): 84 s on 16 vCPUs (AMD EPYC).", "Our DFT code, r²SCAN DFPT Γ-point phonons, permittivity and Born charges with their ground state (7 atoms, 128 k-points, 9×9×9 k-mesh for the density and further k-points of its own for the field's response): 6.8 min on 4 vCPUs (Intel Xeon 6975P-C).", "pydefect, finite-size charge corrections, 10 runs: 2 to 3 s each on 4 vCPUs (AMD EPYC), summing to 23 s.", "Its runs, timed or not, include those on the perfect crystal, and the semilocal search for the defect's structures."]}}